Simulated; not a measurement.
{"formula": "ZnAl2Se2S2", "space_group": "C2", "property": "refractive index and optical absorption", "method": {"name": "r²SCAN by independent particles, moved to HSE06's gap, without excitons, local fields, phonons or spin–orbit coupling", "program": "dft", "known_error": "In our tests on 54 crystals with direct gaps over 1.2 eV, it missed the refractive index measured below the gap by 3% on average, while Abbe numbers were about a quarter too high, and absorption near the edge was often only half the measured."}, "notes": ["The onsets share the error of HSE06's gap. In our tests on 150 semiconductors to which it gave 1 to 4 eV, HSE06 missed the measured gap by 0.3 eV on average, and was up to about 1 eV too narrow in ionic ones.", "The remaining notes are on the crystal's structure and ground state.", "The gap in r²SCAN is typically 20 to 30% too narrow, by our tests."], "caution": "The crystal's structure or ground state is in some doubt; see the notes after the results.", "values": {"refractive_index_at_long_wavelengths": 2.28, "electronic_permittivity": 5.21, "refractive_index_at_589_nm": 2.38, "refractive_index_at_589_nm_by_polarisation": {"along a": 2.36, "along b": 2.37, "perpendicular to the ab plane": 2.39}, "birefringence_at_long_wavelengths": 0.022, "birefringence_at_589_nm": 0.029, "abbe_number": 19, "onset_of_direct_absorption_at_1_per_μm_eV": 3.81, "onset_above_band_gap_eV": 0.31, "onset_of_direct_absorption_at_10_per_μm_eV": 4.52, "direct_absorption_at_589_nm_per_μm": 0, "efficiency_of_an_ideal_solar_cell_0.5_μm_thick_by_direct_absorption_percent": 0.4}, "structure": {"cell": {"a": 7.628, "b": 10.602, "c": 5.439, "beta": 134.18}, "sites": [["Zn", "2a", 0, 0, 0], ["Al", "2a", 0, 0.4998, 0], ["Al", "2b", 0, 0.7402, 0.5], ["Se", "4c", 0.2345, 0.3641, 0.4903], ["S", "4c", 0.2372, 0.624, 0.9884]], "relaxed_in": "r²SCAN", "starting_structure": "a calculated one from the Materials Project"}, "ground_state": {"method": "r²SCAN", "program": "dft", "energy_above_hull_meV_per_atom": 9, "magnetic_order": "none"}, "notes_on_the_results": {"notes": ["Every transition is moved up by 0.48 eV, which makes the least direct gap 3.59 eV, as in HSE06. The band gap in HSE06 is 3.50 eV, and without phonons nothing is absorbed between the two.", "The transition across r²SCAN's least direct gap, at Γ, is allowed: its Kane energy 2|p|²/m is 1.25 eV, as a mean over polarisations.", "Some polarisation reaches 1 per μm at 3.70 eV, and at 3.84 eV all of them do, a spread of 0.14 eV. The first polarisation lies at 4° from a and the last nearly perpendicular to the bc plane, 57° apart.", "Up to 11 eV, the mean ε₂, smoothed, has a peak of 11 at 7.0 eV.", "The remaining notes are on the crystal's structure and ground state.", "Learned potentials relaxed some other structures of this formula and put them higher, and DFT didn't calculate them, so one may still be lower."]}, "run_times": {"this_property": ["HSE06 single point with band energies (7 atoms, 32 k-points, bands at 1 k-point): 13 s on 16 vCPUs (AMD EPYC).", "r²SCAN single point with independent-particle optics, 2 runs (7 atoms, 5×5×5 k-mesh): 14 s (1 k-point for the optics, 14 empty bands) and 3.0 min (31 empty bands) on 4 vCPUs (AMD EPYC).", "Together these used 16 vCPU-minutes."]}}